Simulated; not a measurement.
{"formula": "Y2Ag2Te3Se", "space_group": "Cm", "property": "Seebeck coefficient against doping and temperature", "of": {"carriers": "holes"}, "method": {"name": "Boltzmann equation at a constant relaxation time, on r²SCAN's bands with spin–orbit coupling and without rVV10", "program": "The DFT code and BoltzTraP2 26.3.1", "known_error": "In our tests on 18 doped crystals with gaps under 1 eV in r²SCAN, it missed 76 measured coefficients by 24 μV/K in the median, and nine in ten by under 100."}, "notes": ["BoltzTraP2 interpolated the bands from 328 k-points that symmetry leaves distinct, and misses further points near the edges by about 1 meV.", "Each mass is that of one parabolic band with as many holes and the same conductivity or Seebeck coefficient. Those are of the holes alone, and count the undoped crystal's own among them.", "The values without an axis are for grains of all orientations side by side. In so low a symmetry the axes are the conductivity's principal ones, which are found anew at each doping and temperature.", "While one sign of carrier conducts, the coefficient depends on how the relaxation time changes with energy, and not on its length. The second set of values has scattering in proportion to the density of states, which in doped crystals missed measurements by more, nearly always falling short, and sometimes had the wrong sign.", "Doping only moves the Fermi level in the static crystal's bands, which is crude at 10²¹ per cm³. Phonon drag and polarons are left out, and whether the crystal can be so doped or so heated isn't calculated.", "The remaining notes are on the crystal's structure and ground state.", "r²SCAN+rVV10 puts Cu's and Ag's filled d levels too high, so such a compound's gap is typically 0.6 to 1.1 eV too narrow, and can close."], "caution": "Some of these results are doubtful; see the notes after them.", "values": {"net_doping_per_cm3": [1e+18, 1e+19, 1e+20, 1e+21], "seebeck_coefficient_microvolt_per_K": {"300 K": [371, 185, 61, 38], "600 K": [472, 279, 122, 74], "900 K": [493, 351, 183, 105]}, "seebeck_coefficient_with_scattering_by_density_of_states_microvolt_per_K": {"300 K": [314, 134, 24, -10], "600 K": [404, 212, 56, -17], "900 K": [443, 266, 91, -11]}, "seebeck_coefficient_by_axis_microvolt_per_K": {"best conducting": {"300 K": [369, 183, 62, 37], "600 K": [468, 275, 122, 73], "900 K": [463, 351, 182, 103]}, "second": {"300 K": [373, 187, 59, 39], "600 K": [474, 280, 118, 74], "900 K": [495, 346, 178, 104]}, "third": {"300 K": [371, 185, 63, 38], "600 K": [474, 281, 126, 75], "900 K": [531, 358, 190, 107]}}, "conductivity_over_relaxation_time_1e18_per_ohm_m_s": {"300 K": [0.068, 0.66, 5.4, 35], "600 K": [0.06, 0.59, 5.1, 33], "900 K": [0.057, 0.51, 4.6, 31]}, "conductivity_over_relaxation_time_by_axis_1e18_per_ohm_m_s": {"best conducting": {"300 K": [0.076, 0.74, 5.9, 37], "600 K": [0.066, 0.64, 5.5, 35], "900 K": [0.063, 0.56, 5.0, 33]}, "second": {"300 K": [0.072, 0.7, 5.8, 35], "600 K": [0.064, 0.63, 5.4, 33], "900 K": [0.061, 0.55, 4.8, 31]}, "third": {"300 K": [0.055, 0.54, 4.5, 32], "600 K": [0.049, 0.48, 4.2, 31], "900 K": [0.046, 0.43, 3.9, 29]}}, "undoped_seebeck_coefficient_microvolt_per_K": {"600 K": 121, "900 K": 56}, "undoped_seebeck_coefficient_with_scattering_by_density_of_states_microvolt_per_K": {"600 K": 546, "900 K": 346}, "undoped_seebeck_coefficient_by_axis_microvolt_per_K": {"best conducting": {"600 K": -126, "900 K": -140}, "second": {"600 K": 164, "900 K": 111}, "third": {"600 K": 625, "900 K": 430}}, "undoped_conductivity_over_relaxation_time_1e18_per_ohm_m_s": {"600 K": 0.00062, "900 K": 0.021}, "undoped_conductivity_over_relaxation_time_by_axis_1e18_per_ohm_m_s": {"best conducting": {"600 K": 0.00085, "900 K": 0.029}, "second": {"600 K": 0.00066, "900 K": 0.021}, "third": {"600 K": 0.00036, "900 K": 0.012}}, "undoped_carriers_of_each_sign_per_cm3": {"600 K": 6100000000000000.0, "900 K": 2.3e+17}, "fermi_level_below_the_valence_band_top_eV": {"300 K": [-0.05, 0.03, 0.17, 0.49], "600 K": [-0.15, -0.03, 0.15, 0.47], "900 K": [-0.29, -0.11, 0.11, 0.44]}, "conductivity_mass_in_electron_masses": {"300 K": [0.42, 0.43, 0.52, 0.81], "600 K": [0.47, 0.48, 0.56, 0.85], "900 K": [0.54, 0.55, 0.61, 0.91]}, "seebeck_mass_in_electron_masses": {"300 K": [0.39, 0.39, 0.45, 1.3], "600 K": [0.42, 0.43, 0.49, 1.3], "900 K": [0.5, 0.51, 0.59, 1.3]}, "highest_power_factor_over_relaxation_time_1e10_W_per_m_K2_s": {"300 K": 5.0, "600 K": 18, "900 K": 34}, "doping_at_that_power_factor_per_cm3": {"300 K": 1e+21, "600 K": 1e+21, "900 K": 1e+21}, "seebeck_coefficient_at_that_power_factor_microvolt_per_K": {"300 K": 38, "600 K": 74, "900 K": 105}, "with_a_coefficient_of_at_least_100_microvolt_per_K": {"highest_power_factor_over_relaxation_time_1e10_W_per_m_K2_s": {"300 K": 2.4, "600 K": 7.9}, "doping_at_that_power_factor_per_cm3": {"300 K": 2e+19, "600 K": 2e+20}, "seebeck_coefficient_at_that_power_factor_microvolt_per_K": {"300 K": 128, "600 K": 101}}, "gap_of_these_bands_eV": 0.9}, "structure": {"cell": {"a": 9.727, "b": 10.187, "c": 4.517, "beta": 90.65}, "sites": [["Ag", "4b", 0, 0.2469, 0], ["Y", "2a", 0.2513, 0, 0.184], ["Y", "2a", 0.7235, 0, 0.7722], ["Te", "2a", 0.9422, 0, 0.2703], ["Te", "4b", 0.2483, 0.2047, 0.6934], ["Se", "2a", 0.5408, 0, 0.2542]], "relaxed_in": "r²SCAN+rVV10", "starting_structure": "a calculated one from the Open Quantum Materials Database"}, "ground_state": {"method": "r²SCAN+rVV10", "program": "dft", "energy_above_hull_meV_per_atom": 26, "magnetic_order": "none"}, "notes_on_the_results": {"notes": ["The undoped crystal's own electrons and holes change the coefficient by 10 μV/K or more up to 10¹⁸ per cm³ at 900 K, and the second set's often at heavier doping and lower temperature too. Those values hang on the gap, and on giving electrons and holes the same relaxation time. r²SCAN usually makes a gap too narrow. HSE06 gives these bands a gap of 1.23 eV.", "The bands have a gap of 0.90 eV, against a gap of 0.96 eV without spin–orbit coupling.", "Within 0.3 eV of their top, the valence bands have maxima at Γ (one valley).", "The undoped values hang on the gap, and the coefficient above all on the assumption that electrons and holes have the same relaxation time. At 600 K they hold only for a perfect crystal, since a real one's defects can outnumber so few carriers. At 300 K the gap is too wide for the sums to give them.", "The highest power factor is sought among the dopings of 10¹⁷ to 10²¹ per cm³ that give the coefficient the carriers' own sign, and leave the Fermi level within 0.5 eV of the gap. At 300, 600 and 900 K it is still rising at one of those limits. At 300 and 600 K its coefficient is under 100 μV/K in size, so the carriers' own conduction of heat would leave a poor thermoelectric."]}, "run_times": {"this_property": ["r²SCAN single point, 2 runs (8 atoms): 12 s (48 k-points) and 24 s (168 k-points) on 4 vCPUs (AMD EPYC).", "r²SCAN single point with band energies (8 atoms, 120 k-points, bands at 150 k-points): 20 s on 16 vCPUs (AMD EPYC).", "r²SCAN single point with band energies (8 atoms, 120 k-points, bands at 5 k-points): 20 s on 4 vCPUs (AMD EPYC).", "r²SCAN+SOC single point with band energies, 3 runs (8 atoms, 80 k-points): from 20 s (bands at 51 k-points) to 38 s (bands at 142 k-points) on 16 vCPUs (AMD EPYC), summing to 96 s.", "BoltzTraP2, band interpolation and Boltzmann transport (8 atoms, 18 bands, 328 irreducible k-points): 7 s on 4 vCPUs (AMD EPYC).", "BoltzTraP2, band interpolation and search for valleys (8 atoms, 18 bands, 328 irreducible k-points): 4 s on 4 vCPUs (AMD EPYC).", "Together these used 35 vCPU-minutes."]}}